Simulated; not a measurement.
{"formula": "Pd6SnBi2", "space_group": "I4mm", "property": "plasma frequency and Fermi velocity", "method": {"name": "r²SCAN", "program": "The DFT code and BoltzTraP2 26.3.1", "known_error": "In our tests on 28 metals, its plasma frequencies missed the measured ones by 13% in the median and were mostly too high, most of all in the magnets Fe and FeSn, at 1.7 and 2.6 times the measured."}, "notes": ["BoltzTraP2 interpolated the bands from 119 irreducible k-points. The sums over the Fermi surface are at 300 K, without spin–orbit coupling. The plasma frequency is Drude's, unscreened. All electrons are taken to have one mean free path λ, which isn't calculated. Correlations that make electrons heavier are left out."], "values": {"plasma_frequency_eV": 3.39, "rms_fermi_velocity_1e5_m_per_s": 4.67, "resistivity_times_mean_free_path_1e-16_ohm_m2": 21.9, "lowest_plasma_frequency_eV": 2.62, "highest_plasma_frequency_eV": 3.72, "resistivity_times_mean_free_path_along_best_axis_1e-16_ohm_m2": 18.5, "resistivity_times_mean_free_path_along_worst_axis_1e-16_ohm_m2": 34.9}, "structure": {"cell": {"a": 4.042, "c": 21.279}, "sites": [["Pd", "2a", 0, 0, 0], ["Pd", "2a", 0, 0, 0.3064], ["Pd", "4b", 0, 0.5, 0.0921], ["Pd", "4b", 0, 0.5, 0.4072], ["Sn", "2a", 0, 0, 0.4983], ["Bi", "2a", 0, 0, 0.1784], ["Bi", "2a", 0, 0, 0.8125]], "relaxed_in": "r²SCAN", "starting_structure": "a calculated one, made by putting other elements into a structure from the Materials Project or the Crystallography Open Database and relaxing it with the learned potential PET-OMat"}, "ground_state": {"method": "r²SCAN", "program": "dft", "energy_above_hull_meV_per_atom": 23, "magnetic_order": "none"}, "notes_on_the_results": {"notes": ["The plasma frequency is 3.72 eV in the ab plane and 2.62 along c, with a root mean square of 3.39. On their own k-mesh, these sums have 0.39 states per eV and atom at the Fermi level.", "The resistivity times λ is 18.5 × 10⁻¹⁶ Ω m² in the ab plane and 34.9 along c, with a harmonic mean of 21.9."]}, "run_times": {"this_property": ["r²SCAN single point with band energies, 2 runs (9 atoms, 256 k-points): 30 s (bands at 60 k-points) and 63 s (bands at 119 k-points) on 4 vCPUs (AMD EPYC).", "r²SCAN single point with band energies (9 atoms, 256 k-points, bands at 320 k-points): 23 s on 16 vCPUs (AMD EPYC).", "BoltzTraP2, band interpolation and Boltzmann transport, 2 runs (9 atoms, 8 bands): 5 s (60 irreducible k-points) and 6 s (119 irreducible k-points) on 4 vCPUs (AMD EPYC).", "Together these used 13 vCPU-minutes."]}}